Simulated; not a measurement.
{"series": "the passivants of one O vacancy (at O192, a vacancy of O) in a stack of amorphous SiO₂ on amorphous InGaZnO₄, by the passivant", "what_changes": "the passivant", "about": "These values are gathered from the members' own records, and the series may have further members that aren't given here. A pair of members is compared in the methods that have both. The methods disagree on it if two put it in opposite orders, each by more than any stated margin, and it's otherwise too close to tell if one is within that margin. Signs are counted likewise. A percentage is null where the mean size is within the margin. Agreement between methods doesn't show that they're right.", "quantities": [{"quantity": "the binding energy against the free atoms or radicals, in eV, with the Fermi level at mid-gap in amorphous InGaZnO₄", "methods_and_checks": ["Plane-wave PAW DFT, with waves that fade out about a cutoff of 510 eV and end at 561, the one k-point (¼, ¼, ¼) and 0.01 eV of Gaussian smearing. The meta-GGA r²SCAN and the screened hybrid HSE06 each relaxed all the atoms, at a fixed lattice. The learned potential PET-MAD proposed the forms. Each defect is in its lowest held charge, and a group such as OH is whole unless a note says otherwise. A layer's band edges are calculated apart, in the same functional on a k-mesh, and lined up by the potential at its inner atoms. They are the bulk material's, and lack a thin layer's confinement, though a monolayer's are those of the lone sheet. A crystal's have r²SCAN's shift from spin–orbit coupling, which nothing else has, and a glass's lie in the tails of its bands. Against 10 measured activation energies of H₂'s reaction with dangling bonds and of the H's loss, with zero-point terms, HSE06 was 0.35 eV off on average (16% of their size). That missed our marks, but beat predicting no change between like cases. The others' mean misses were: HISS 0.36 eV (17%), r²SCAN 0.39 eV (18%). At the Si and Ge of a channel, its barriers counted from H₂ in the gas were on average 0.33 eV too low (21%), and its energies to free an H atom 0.48 eV too high (18%). Some of the measured barriers count from H₂ dissolved in the oxide, which could move that first error by 0.1 eV (6%) either way. Those are all in Si, SiGe, SiC or SiO₂, and no other material's, passivant's or step's energy was checked. r²SCAN's anharmonic X–H stretches were on average 2.6% from 12 measured ones, some of them on free surfaces. That failed our check, as it did no better between like cases than predicting no change. Against 10 measured levels of dangling bonds at Si and SiC under SiO₂, HSE06 was 0.58 eV off on average (28% of the gap). That failed our check, as it did no better between like cases than predicting no change. On Si its +1/0 levels were on average 0.31 eV too low (28%), and its 0/−1 levels 0.13 eV too high (12%). On SiC those of a C adatom over a second-layer C, which may not be the measured centre, were 2.01 eV too high (62%). Against 46 measured levels of main-group defects in bulk crystals, placed in the middle of such stacks' channels, HSE06 gave a value for 43, and was 0.13 eV off on average (7% of the gap). That missed our marks, but beat predicting no change between like cases. Against 24 measured levels of transition metals placed likewise, HSE06 was 0.18 eV off on average (13% of the gap). That passed our check. Against 9 measured levels in insulators, which are less surely assigned, HSE06 gave a value for 7, and was 0.54 eV off on average (8% of the insulator's calculated gap), mostly too low. That missed our marks, but beat predicting no change between like cases. Against 36 measured valence offsets at insulators, HSE06 was 0.73 eV off on average (36% of their size), mostly too low. That missed our marks, but beat predicting no change between like cases. HSE06's isotropic hyperfine couplings were a median of 22% from 9 measured ones. That missed our marks, but beat predicting no change between like cases. For amorphous SiO₂ on amorphous InGaZnO₄, the HSE06 barrier for holes from amorphous InGaZnO₄ into amorphous SiO₂, as a mean over its interfaces, is 0.81 eV (51%) under one laboratory's measurement."], "members": [{"member": "2 F", "note": "At mid-gap HSE06 has the charge +2 when bare, and 0 with the passivant.", "HSE06": 6.27, "HISS": 6.35, "r²SCAN": 7.58}, {"member": "2 H", "note": "At mid-gap HSE06 has the charge +2 when bare, and +4 with the passivant. In HSE06's charge +4 the passivant has left the vacancy's neighbours, and bonds only to O196 and O242. That charge's energies and levels are those of the open vacancy with the passivant beside it. With the passivant: In HSE06 these atoms have left their sites in the clean stack, by up to 1.9 Å: in charge +4, Zn46 and Zn58. The energies and levels of such a charge include that rearrangement. With the passivant: In HSE06's charge +2 the stack has rebonded well beyond the defect, and an atom over 5 Å away has moved by over 1 Å. Its energy and levels include that rearrangement. With the passivant: In HSE06 the far atoms' potential fits the model of charge +4 and +2 poorly, so its correction is less sure.", "HSE06": 7.1, "HISS": 7.16, "r²SCAN": 6.4}, {"member": "F", "note": "At mid-gap HSE06 has the charge +2 when bare, and +1 with the passivant.", "HSE06": 3.79, "HISS": 3.78, "r²SCAN": 4.47}, {"member": "H", "note": "At mid-gap HSE06 has the charge +2 when bare, and +3 with the passivant. In HSE06's charge +3 the passivant has left the vacancy's neighbours, and bonds only to O78. That charge's energies and levels are those of the open vacancy with the passivant beside it.", "HSE06": 3.83, "HISS": 3.99, "r²SCAN": 3.45}, {"member": "N", "note": "At mid-gap HSE06 has the charge +2 when bare, and +4 with the passivant. With the passivant: In HSE06 these atoms have left their sites in the clean stack, by up to 1.9 Å: in charge +5, +4, +3 and +2, Zn58. The energies and levels of such a charge include that rearrangement. With the passivant: In charge +3 the atoms ended in different forms in HSE06 and r²SCAN, so part of their difference is one of structure. With the passivant: In HSE06 the far atoms' potential fits the model of charge +5, +4 and +3 poorly, so its correction is less sure.", "HSE06": 3.06, "HISS": 3.04, "r²SCAN": 2.59}], "agreement": {"margin": 0.05, "all methods": {"on_each_member's_sign": {"agree": 5, "disagree": 0}, "on_each_pair's_order": {"agree": 8, "disagree": 2}}, "HISS against HSE06": {"on_each_member's_sign": {"agree": 5, "disagree": 0}, "on_each_pair's_order": {"agree": 9, "disagree": 0, "too_close_to_tell": 1}, "mean_difference": 0.054, "mean_absolute_difference_as_percent_of_the_mean_size": 1.4, "mean_absolute_difference_in_changes_between_members_as_percent_of_their_mean_size": 4.3}, "r²SCAN against HSE06": {"on_each_member's_sign": {"agree": 5, "disagree": 0}, "on_each_pair's_order": {"agree": 8, "disagree": 1, "too_close_to_tell": 1}, "mean_difference": 0.088, "mean_absolute_difference_as_percent_of_the_mean_size": 14.7, "mean_absolute_difference_in_changes_between_members_as_percent_of_their_mean_size": 49.0}}}, {"quantity": "the energy that passivation takes up, in eV, with atoms exchanged with their elements and the Fermi level at mid-gap in amorphous InGaZnO₄", "methods_and_checks": ["Plane-wave PAW DFT, with waves that fade out about a cutoff of 510 eV and end at 561, the one k-point (¼, ¼, ¼) and 0.01 eV of Gaussian smearing. The meta-GGA r²SCAN and the screened hybrid HSE06 each relaxed all the atoms, at a fixed lattice. The learned potential PET-MAD proposed the forms. Each defect is in its lowest held charge, and a group such as OH is whole unless a note says otherwise. A layer's band edges are calculated apart, in the same functional on a k-mesh, and lined up by the potential at its inner atoms. They are the bulk material's, and lack a thin layer's confinement, though a monolayer's are those of the lone sheet. A crystal's have r²SCAN's shift from spin–orbit coupling, which nothing else has, and a glass's lie in the tails of its bands. Against 10 measured activation energies of H₂'s reaction with dangling bonds and of the H's loss, with zero-point terms, HSE06 was 0.35 eV off on average (16% of their size). That missed our marks, but beat predicting no change between like cases. The others' mean misses were: HISS 0.36 eV (17%), r²SCAN 0.39 eV (18%). At the Si and Ge of a channel, its barriers counted from H₂ in the gas were on average 0.33 eV too low (21%), and its energies to free an H atom 0.48 eV too high (18%). Some of the measured barriers count from H₂ dissolved in the oxide, which could move that first error by 0.1 eV (6%) either way. Those are all in Si, SiGe, SiC or SiO₂, and no other material's, passivant's or step's energy was checked. r²SCAN's anharmonic X–H stretches were on average 2.6% from 12 measured ones, some of them on free surfaces. That failed our check, as it did no better between like cases than predicting no change. Against 10 measured levels of dangling bonds at Si and SiC under SiO₂, HSE06 was 0.58 eV off on average (28% of the gap). That failed our check, as it did no better between like cases than predicting no change. On Si its +1/0 levels were on average 0.31 eV too low (28%), and its 0/−1 levels 0.13 eV too high (12%). On SiC those of a C adatom over a second-layer C, which may not be the measured centre, were 2.01 eV too high (62%). Against 46 measured levels of main-group defects in bulk crystals, placed in the middle of such stacks' channels, HSE06 gave a value for 43, and was 0.13 eV off on average (7% of the gap). That missed our marks, but beat predicting no change between like cases. Against 24 measured levels of transition metals placed likewise, HSE06 was 0.18 eV off on average (13% of the gap). That passed our check. Against 9 measured levels in insulators, which are less surely assigned, HSE06 gave a value for 7, and was 0.54 eV off on average (8% of the insulator's calculated gap), mostly too low. That missed our marks, but beat predicting no change between like cases. Against 36 measured valence offsets at insulators, HSE06 was 0.73 eV off on average (36% of their size), mostly too low. That missed our marks, but beat predicting no change between like cases. HSE06's isotropic hyperfine couplings were a median of 22% from 9 measured ones. That missed our marks, but beat predicting no change between like cases. For amorphous SiO₂ on amorphous InGaZnO₄, the HSE06 barrier for holes from amorphous InGaZnO₄ into amorphous SiO₂, as a mean over its interfaces, is 0.81 eV (51%) under one laboratory's measurement."], "members": [{"member": "2 F", "note": "At mid-gap HSE06 has the charge +2 when bare, and 0 with the passivant.", "HSE06": -4.72, "HISS": -5.05, "r²SCAN": -5.87}, {"member": "2 H", "note": "At mid-gap HSE06 has the charge +2 when bare, and +4 with the passivant. In HSE06's charge +4 the passivant has left the vacancy's neighbours, and bonds only to O196 and O242. That charge's energies and levels are those of the open vacancy with the passivant beside it. With the passivant: In HSE06 these atoms have left their sites in the clean stack, by up to 1.9 Å: in charge +4, Zn46 and Zn58. The energies and levels of such a charge include that rearrangement. With the passivant: In HSE06's charge +2 the stack has rebonded well beyond the defect, and an atom over 5 Å away has moved by over 1 Å. Its energy and levels include that rearrangement. With the passivant: In HSE06 the far atoms' potential fits the model of charge +4 and +2 poorly, so its correction is less sure.", "HSE06": -2.57, "HISS": -2.64, "r²SCAN": -1.73}, {"member": "F", "note": "At mid-gap HSE06 has the charge +2 when bare, and +1 with the passivant.", "HSE06": -3.02, "HISS": -3.13, "r²SCAN": -3.61}, {"member": "H", "note": "At mid-gap HSE06 has the charge +2 when bare, and +3 with the passivant. In HSE06's charge +3 the passivant has left the vacancy's neighbours, and bonds only to O78. That charge's energies and levels are those of the open vacancy with the passivant beside it.", "HSE06": -1.56, "HISS": -1.73, "r²SCAN": -1.11}, {"member": "N", "note": "At mid-gap HSE06 has the charge +2 when bare, and +4 with the passivant. With the passivant: In HSE06 these atoms have left their sites in the clean stack, by up to 1.9 Å: in charge +5, +4, +3 and +2, Zn58. The energies and levels of such a charge include that rearrangement. With the passivant: In charge +3 the atoms ended in different forms in HSE06 and r²SCAN, so part of their difference is one of structure. With the passivant: In HSE06 the far atoms' potential fits the model of charge +5, +4 and +3 poorly, so its correction is less sure.", "HSE06": 1.84, "HISS": 1.65, "r²SCAN": 2.2}], "agreement": {"margin": 0.05, "all methods": {"on_each_member's_sign": {"agree": 5, "disagree": 0}, "on_each_pair's_order": {"agree": 10, "disagree": 0}}, "HISS against HSE06": {"on_each_member's_sign": {"agree": 5, "disagree": 0}, "on_each_pair's_order": {"agree": 10, "disagree": 0}, "mean_difference": -0.174, "mean_absolute_difference_as_percent_of_the_mean_size": 6.3, "mean_absolute_difference_in_changes_between_members_as_percent_of_their_mean_size": 4.1}, "r²SCAN against HSE06": {"on_each_member's_sign": {"agree": 5, "disagree": 0}, "on_each_pair's_order": {"agree": 10, "disagree": 0}, "mean_difference": -0.018, "mean_absolute_difference_as_percent_of_the_mean_size": 24.7, "mean_absolute_difference_in_changes_between_members_as_percent_of_their_mean_size": 34.4}}}]}